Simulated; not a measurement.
{"formula": "Mg2Si", "space_group": "Pnma", "property": "barrier to an atom's migration", "of": {"atom": "Mg", "mechanism": "interstitial", "path": "the easiest that leads in all three directions"}, "method": {"name": "r²SCAN in a supercell, on paths from nudged elastic bands in the learned potential PET-OMat", "program": "The DFT code, with UPET 0.3.1 and ASE 3.30 for the paths", "known_error": ""}, "notes": ["The barrier is the least energy, above the lowest form of one isolated interstitial, at which the hops that were found join into one network in three directions. The energy to make the interstitial, its binding to other defects, and zero-point motion are left out.", "The potential's own figures and the hops' lengths come from structures that the learned potential PET-OMat relaxed and DFT didn't. The potential was trained on PBE.", "Within one search, any second potential only recalculates the energies, with no atom moved, and its figures aren't given here.", "An element's sites are numbered in the order in which the structure lists them.", "The search follows a limited number of forms and hops, and can miss a lower path.", "Fixed settings of the search for hops, unless a run says otherwise: BFGS relaxes the defect's forms to 0.015 eV/Å or for 150 steps, whichever comes first. Each hop is first relaxed halfway along, in up to 5 of the roomiest ways past the atoms in between. Only hops that may bear on a barrier, and a few more, get a band, by one of those ways. Another way gets one only if its middle lies below that band's top, so a lower way can be missed. A band starts with 5 to 9 images between its ends, and has springs of 1 eV/Å² and the improved tangent. FIRE moves it to 0.3 eV/Å or for 25 steps, and then, with its top image climbing and looser limits for the others, to 0.04 eV/Å or for 80 steps. A band that passes a resting place is split there. A top image that hasn't settled is then moved on its own, by BFGS. A hop is given up if its ends relax to other places, if over 0.12 eV/Å is left on its top image, or if an atom jumps over 2.2 Å between images. In a larger cell BFGS relaxes each form and saddle to 0.01 eV/Å or for 110 steps, with a saddle kept from moving along its unstable mode, or along its band if none is found. It counts as lost there if its fastest atom's distance to one of its 4 nearest neighbours changes by over 0.3 Å. Any band still running 120 minutes into the search is stopped, and so is any relaxation at 180 minutes.", "Fixed settings of the denser bands in PET-OMat: up to 12 hops that still have no saddle, and may decide the easiest path or the barrier that was asked for, get such bands from two starts, and keep the lower. Those have 7 to 35 images between their ends, whatever number the run has set, and springs of 5 eV/Å². FIRE moves them whole for up to 250 steps, and only then do their top images climb, by BFGS. They are given up 220 minutes into the search, and in this potential the search's other two limits on time are 180 minutes longer than usual.", "Fixed settings of DFT's correction of a hop: it takes up to 10 quasi-Newton steps, which start from the potential's force constants and move no atom over 0.2 Å. They end once the next is predicted to change the energy by under 0.02 eV, or 0.06 after the last that is allowed, and that change is added. A saddle whose first forces reach 0.15 eV/Å (rms) is also tested by a step off it, if any step is left."], "caution": "Some of these results are doubtful; see the notes after them.", "values": {"barrier_in_all_three_directions_eV": 0.78, "hops_calculated_in_DFT": [{"between": "form B and form C", "atoms_move_by_Å": [1.76, 1.65], "saddle_above_the_lowest_form_eV": 0.5}, {"between": "form B and form B", "atoms_move_by_Å": [1.79, 1.65, 0.95], "saddle_above_the_lowest_form_eV": 0.5}, {"between": "form A and form B", "atoms_move_by_Å": [3.11, 0.95], "saddle_above_the_lowest_form_eV": 0.5}, {"between": "form C and form C", "atoms_move_by_Å": [2.04, 1.71], "saddle_above_the_lowest_form_eV": 0.5}, {"between": "form B and form C", "atoms_move_by_Å": [2.09, 1.71, 0.95], "saddle_above_the_lowest_form_eV": 0.5}, {"between": "form A and form A", "atoms_move_by_Å": [3.13, 2.09], "saddle_above_the_lowest_form_eV": 0.78}, {"between": "form A and form C", "atoms_move_by_Å": [2.19, 2.04], "saddle_above_the_lowest_form_eV": 0.81}, {"between": "form A and form B", "atoms_move_by_Å": [2.19, 2.09, 0.95], "saddle_above_the_lowest_form_eV": 0.81}, {"between": "form A and form A", "length_Å": 2.67, "saddle_above_the_lowest_form_eV": 1.07}], "neighbours_of_the_atom_that_moves_farthest": {"at_the_limiting_saddle": "2 Si at 2.43 to 2.46 Å and 6 Mg at 2.76 to 3.07 Å", "nearest_other_atom_there": "Mg at 3.39 Å", "nearest_Si_there_had_they_not_moved": "1.77 to 2.27 Å", "nearest_Si_when_it_is_on_its_lattice_site": "4 at 2.64 to 2.75 Å"}, "by_the_learned_potential_alone": {"barrier_in_all_three_directions_without_size_correction_eV": 0.65, "energies_along_the_limiting_hop_without_size_correction_eV": [0.0, 0.17, 0.47, 0.65, 0.59, 0.34, 0.0], "limiting_hop_bows_by_Å": 0.3}}, "structure": {"cell": {"a": 6.993, "b": 4.197, "c": 7.99}, "sites": [["Mg", "4c", 0.0318, 0.25, 0.166], ["Mg", "4c", 0.1402, 0.25, 0.5613], ["Si", "4c", 0.253, 0.25, 0.876]], "relaxed_in": "r²SCAN", "starting_structure": "a calculated one from the Open Quantum Materials Database"}, "ground_state": {"method": "r²SCAN", "program": "dft", "energy_above_hull_meV_per_atom": 89, "magnetic_order": "none"}, "notes_on_the_results": {"notes": ["The supercell has 48 atoms and repeats every 10.6 Å, with the crystal's lattice held. The interstitial is neutral, since the crystal is a metal. PET-MAD was tried first, but didn't reach the saddle of a hop that might decide the barrier.", "As the potential relaxes it in this supercell, without DFT, the interstitial can rest in several forms. Form A is at (0.06, 0.75, 0.09), with 4 Si at 2.52 to 2.83 Å and 4 Mg at 2.59 to 2.76 Å. Form B, which is 0.35 eV higher, is a pair of Mg atoms 2.58 Å apart, in place of one on a site of Mg1. Form C, which is 0.36 eV higher, is at (0.26, 0.25, 0.23), with 3 Si at 2.53 to 2.69 Å and 5 Mg at 2.58 to 2.83 Å.", "For the lowest interstitial and 7 of the other saddles, DFT's energy is that of a structure which the potential relaxed and DFT didn't, since DFT's forces on it were already small. The path also needs 2 other kinds of hop, with lower saddles, which this calculation left to the potential.", "The barrier isn't corrected for the strain between the defect and its periodic copies, which is often worth 0.1 eV. The potential's correction, from a cell of 288 atoms (18.2 Å), wasn't applied, since its energies shift there against each other by up to 0.18 eV, which is more than strain would explain, so the cell's size may matter more than usual. The potential's own barrier is about the same in both cells, at 0.65 and 0.64 eV.", "On the potential's interstitial and saddle, r²SCAN found forces of 0.05 eV/Å (rms). Relaxing the saddle in r²SCAN moved atoms by up to 0.09 Å. That took 1 step for the saddle.", "Of 31 candidate hops, the potential has a finished band for 25. The search dropped 2 of the 31 beforehand, for lying over about 5 eV halfway or for sliding to another resting place. With no correction for the cell's size, it has the limiting hop's top at 0.65 eV. The lowest hops that this calculation left to the potential are one from form A to form A, in which 2 atoms move together, by 2.21 and 2.19 Å, with its top at 0.14 eV; one from form A to form B, in which 2 atoms move together, by 1.65 and 1.49 Å, at 0.36 eV; one from form A to form C, of 3.10 Å along ⟨102⟩, at 0.50 eV. Those with no finished band include one from form B to form C, of 0.95 Å in the ac plane, whose roughly relaxed middle lies at 0.38 eV.", "The easiest path, which crosses the crystal along b, takes 0.11 eV with a size correction, by a calculation that rests partly on structures which only the potential PET-MAD relaxed.", "The remaining notes are on the crystal's structure and ground state.", "The crystal lies 89 meV per atom above another structure of this formula, a measured one (COD 1537740) in space group Fm-3m."]}, "run_times": {"this_property": ["The learned potential PET-MAD, relaxations and nudged elastic bands for an interstitial's hops, then single points of the smaller cell in PET-OMat (49 atoms, at least 12 paths, minima and saddles relaxed again with 289 atoms): 6.3 min on 16 vCPUs (Intel Xeon).", "The learned potential PET-OMat, relaxations and nudged elastic bands for an interstitial's hops, then single points of the smaller cell in PET-MAD (49 atoms, at least 25 paths, minima and saddles relaxed again with 289 atoms): 21 min on 16 vCPUs (AMD EPYC).", "The learned potential PET-OMat, finite-difference Hessian to precondition DFT's steps, 10 runs (49 atoms): 21 to 29 s each on 4 vCPUs, summing to 4.3 min.", "r²SCAN single point, 12 runs (49 atoms, 4×4×4 k-mesh): 39 to 70 s each on 16 vCPUs (AMD EPYC), summing to 9.9 min.", "Together these used 10 vCPU-hours."]}}